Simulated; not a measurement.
{"subject": "Segregation of H as an interstitial to the coincidence interface of NiAl(110) with O-terminated α-quartz SiO2(0001)", "series": ["Guests as interstitials at the coincidence interface of NiAl(110) with O-terminated α-quartz SiO2(0001), in which the guest changes", "H as an interstitial at the interfaces of NiAl (CsCl type), in which the other material or the faces that meet changes"], "method": "Plane-wave PAW r²SCAN, at a cutoff of 540 eV, with no spin–orbit coupling, zero-point energy or entropy. The periodic cell has 320 sites and one guest for every 1.74 nm² of the interface, 8.6 Å from its images. Its size is fixed, and its second interface, whose atoms are held, is 12.1 Å away across the NiAl. The learned potential PET-MAD proposed forms at the interface from 66 starts. r²SCAN relaxed 7 of those forms, mostly the likeliest to be lowest. The perfect crystal, in a cell of 128 sites, was searched likewise. Throughout, the perfect crystal included, the guest is an added atom. It may prefer another sort of site, which isn't compared here. A guest beside a vacancy wasn't tried, and a large one may lie lower there. Nor was it tried on the sites of the SiO2 or inside that, where it may lie lower. Relaxations ran to 0.015 eV/Å, looser than the program's default, on 2 k-points with a Gaussian smearing of 0.25 eV. Each energy is a single point on 14 k-points, at a smearing of 0.15 eV, with a search for lower electronic states, extrapolated to no smearing. In those the program solves a few k-points and interpolates to the rest, which isn't its default, and the search's trials take a coarser mesh. The other cells' meshes are about as dense. The other methods are such single points on r²SCAN's lowest structures, scaled to their own volume of NiAl: PBEsol (510 eV, lengths × 0.9993) and RPBE (510 eV, lengths × 1.0186). Neighbours are an element's atoms up to 1.25 times as far as its nearest. A segregation energy is a form's energy less that of the guest's lowest form in the perfect crystal, so a negative one means that the interface binds it. Whether the guest would dissolve or precipitate isn't tested.", "known_errors": "In our tests on 6 cases at interfaces, twice the area moved the lowest segregation energy by 0.04 eV on average (8% of the mean size, and at most 0.11 eV), and the change in the work of separation by 0.07 eV on average (8% of the mean size, and at most 0.18 eV). Harder searches on other potentials found a form over 0.05 eV lower, in the bulk or at the interface, in none of 20 random cases, and on the faces in 4 of 20. None of those tests had a compound wire or SiO2. An added guest in a conducting compound has many forms. ", "lab_check": "Too few measurements could be compared to pass or fail our segregation energies at interfaces. Against the only one, a loosely measured enthalpy at Al's interface with Al₂O₃, r²SCAN bound the guest too weakly, by 57% of the measured size.", "clean_interface": {"method": "r²SCAN", "surface_cells_of_wire_and_partner": [15, 8], "angle_between_their_shortest_lattice_vectors_deg": 30.0, "wire_strain_percent": 0, "partner_principal_strains_percent": [2.9, 0.8], "wire_thickness_A": 12.1, "partner_thickness_A": 10.9, "wire_atoms_in_a_full_layer": 30, "wire_atoms_added_at_the_interface": 4, "wires_outer_layers": [{"atoms": 5, "spacing_from_the_partners_first_layer_A": 0.46}, {"atoms": 29, "spacing_from_the_partners_first_layer_A": 2.39}], "pairs_across_the_interface": {"Al-O": {"shortest_A": 1.72, "within_2.24_A": {"pairs_per_nm2": 14.4, "mean_A": 1.88}}, "Al-Si": {"shortest_A": 2.82}, "Ni-O": {"shortest_A": 2.18, "within_2.28_A": {"pairs_per_nm2": 1.1, "mean_A": 2.21}}, "Ni-Si": {"shortest_A": 3.21}}, "work_of_separation_J_m2": 5.68, "parted_face": "The faces keep the interface's own arrangement or number of atoms, so they aren't both perfect.", "work_of_adhesion_against_a_perfect_face_J_m2": 5.0, "work_of_parting_one_layer_within_the_wire_J_m2": 3.37, "bonds_that_the_partners_bare_face_formed_A": {"O-O": [1.44, 1.61, 1.61, 1.61, 1.61, 1.62, 1.62]}, "partner": "Every layer of it has distorted, by 0.31 to 1.19 Å.", "found_by": "learned potentials' searches over translations and the number of the wire's formula units, with the lowest forms relaxed in r²SCAN. The orientation and termination were chosen, and the interface was kept sharp.", "antisites": "The clean interface already has Ni on sites of the crystal's Al (1.3 to 1.6 Å from the plane). Sites here are named by their atoms in the clean cell. So a guest or vacancy in such an atom's place is really on the other sublattice, and its binding includes that antisite's removal, while the other element in its place restores the crystal's order."}, "in_the_perfect_crystal": [{"form": "interstitial", "r²SCAN": {"nearest_site_of_the_clean_cell_A": 1.43, "guest_to_neighbours_A": {"Ni": [1.57, 1.57], "Al": [2.06, 2.06, 2.06, 2.06]}, "guest_Voronoi_volume_A3": 6.7, "largest_move_of_the_host_A": 0.14, "guest_Bader_charge_e": -0.65}}], "at_the_interface": [{"form": "interstitial, 0.6 Å from the plane", "such_places_per_nm2": 0.57, "r²SCAN": {"nearest_site_of_the_clean_cell_A": 1.68, "guest_to_neighbours_A": {"Ni": [1.6, 1.63]}, "guest_Voronoi_volume_A3": 13.9, "largest_move_of_the_host_A": 0.15, "guest_Bader_charge_e": -0.29, "segregation_energy_eV": -1.51}}, {"form": "interstitial, 0.4 Å from the plane", "such_places_per_nm2": 0.57, "r²SCAN": {"nearest_site_of_the_clean_cell_A": 1.68, "guest_to_neighbours_A": {"Ni": [1.63, 1.75], "Al": [1.98]}, "guest_Voronoi_volume_A3": 13.4, "largest_move_of_the_host_A": 0.1, "guest_Bader_charge_e": -0.46, "segregation_energy_eV": -1.26}}, {"form": "interstitial, 0.4 Å from the plane", "such_places_per_nm2": 0.57, "r²SCAN": {"nearest_site_of_the_clean_cell_A": 1.57, "guest_to_neighbours_A": {"Ni": [1.54, 1.73], "Al": [2.0]}, "guest_Voronoi_volume_A3": 9.5, "largest_move_of_the_host_A": 0.06, "guest_Bader_charge_e": -0.38, "segregation_energy_eV": -1.26}}, {"form": "interstitial, 0.5 Å from the plane", "such_places_per_nm2": 0.57, "r²SCAN": {"nearest_site_of_the_clean_cell_A": 1.76, "guest_to_neighbours_A": {"Ni": [1.67, 1.69], "Al": [1.9]}, "guest_Voronoi_volume_A3": 12.5, "largest_move_of_the_host_A": 0.16, "guest_Bader_charge_e": -0.48, "segregation_energy_eV": -1.25}}, {"form": "interstitial, 0.6 Å from the plane", "such_places_per_nm2": 0.57, "r²SCAN": {"nearest_site_of_the_clean_cell_A": 1.73, "guest_to_neighbours_A": {"Ni": [1.65, 1.67], "Al": [1.87]}, "guest_Voronoi_volume_A3": 11.4, "largest_move_of_the_host_A": 0.18, "guest_Bader_charge_e": -0.46, "segregation_energy_eV": -1.25}}, {"form": "interstitial, 0.4 Å from the plane", "such_places_per_nm2": 0.57, "r²SCAN": {"nearest_site_of_the_clean_cell_A": 1.62, "guest_to_neighbours_A": {"Ni": [1.58, 1.72], "Al": [2.1, 2.16]}, "guest_Voronoi_volume_A3": 12.0, "largest_move_of_the_host_A": 0.09, "guest_Bader_charge_e": -0.39, "segregation_energy_eV": -1.23}}], "lowest_form": {"segregation_energy_eV": {"r²SCAN": -1.51, "PBEsol": -1.38}, "agreement": "The methods agree on the sign. In r²SCAN and PBEsol the interface binds the guest. They span 0.13 eV, or 9% of the largest."}, "cohesion": {"method": "The cell is parted between its two materials by 13 Å of vacuum, with a dipole correction, and relaxed. The change in the work of separation is the guest's energy on the faces less that in its lowest form at the interface (Rice and Wang's measure), so a positive one strengthens it and a negative one embrittles it. This is ideal brittle parting, with no plasticity, and it matters only as far as the guest gathers there. r²SCAN relaxed 5 of the potential's forms on the faces. The two materials stay joined at the cell's second interface.", "lab_check": "This sort missed its lab check, of the sign of a guest's effect on adhesion. With the guest in the lowest form that counted on either face, r²SCAN (in some cases r²SCAN+rVV10) had the right sign in 12 of 13 cases where it lowers a measured adhesion, and in 6 of 11 where it raises one (3 of 11 before we found values on oxides' faces unsound, and stopped counting them). With the guest kept on the wire's face those were 9 of 13 and 9 of 11. Most of the measurements are loose, and a bare face can be far more reactive than a real one.", "doubts": ["The bare oxygen-rich face is far more reactive than a real one, and the lowest way of pairing its oxygens wasn't searched for.", "Some of these results are doubtful; see the notes after them."], "with_the_guest_on_the_face_of_the_wire": {"form": "added, 1.1 Å beneath the outermost plane of the face of NiAl, though open to the vacuum", "r²SCAN": {"guest_to_neighbours_A": {"Ni": [1.59, 1.64]}, "largest_move_of_the_host_A": 0.1, "guest_Bader_charge_e": -0.28, "change_in_work_function_eV": 0.0, "segregation_energy_eV": -1.49}, "change_in_work_of_separation_eV_per_guest": {"r²SCAN": 0.02, "PBEsol": 0.0}, "at_this_coverage": {"r²SCAN": {"J_m2": 0.0, "percent_of_the_clean_work": 0.0}}, "agreement": "In r²SCAN and PBEsol the value is within 0.05 eV of zero."}, "with_the_guest_on_the_face_of_the_other_material": "No value is given. That parting may be the easier one.", "notes_on_the_results": {"doubts": ["In r²SCAN, PBEsol and RPBE, on the faces, the cell without the guest is magnetic, and the guest can change its moments.", "The clean NiAl parts more easily within itself, so this isn't where the joint would break, and its own atoms may also gain by staying on the other face.", "So its faces are metastable, and the value of a guest that disturbs them is unsure by up to about 1.0 eV."]}}, "structure": {"about": "The lowest form at the interface, relaxed in r²SCAN, in Å, from the guest outwards. The interface is normal to z.", "cell": [[8.591, 0.0, 0.0], [0.0, 20.248, 0.0], [-0.206, -1.118, 22.998]], "atoms": "H 0.00 0.00 0.00; Ni -0.36 1.16 -1.04; Ni 0.99 -0.85 -0.98; Al 2.38 1.23 -0.63; O 2.48 0.78 1.09; O -1.29 -0.34 2.55; Al -0.37 -2.84 -0.36; Al -0.45 -0.77 -2.75; Al -0.44 2.77 0.73; O -1.86 -2.28 0.70; Si -2.47 -1.10 1.71; Si 1.83 1.57 2.29; O -3.25 -0.08 0.70; Al -3.07 1.19 -0.60; Ni 1.16 1.17 -2.95; O 0.82 2.75 1.92; Ni 1.04 3.22 -1.14; O -1.81 2.54 1.80; O 1.16 0.57 3.38; O 1.24 -3.34 0.74; Ni -1.90 1.20 -2.95; Ni -1.82 3.14 -1.19; Si -0.31 -0.01 3.82; Al 2.48 -2.85 -0.63; Al 2.53 -0.87 -2.76; Ni 0.99 -2.83 -2.62; Ni 3.99 -0.95 -0.84; Al -3.19 -0.87 -2.75; Ni -1.77 -2.90 -2.67; Al -0.37 3.15 -2.99; Al -3.15 -2.99 -0.59; O 2.58 -2.65 2.87; Si 1.75 -3.89 2.23; O -3.46 -1.89 2.76; O -0.15 -1.41 4.61; Ni 3.96 1.10 -2.65; O 3.17 2.67 2.75; Ni 1.06 -0.85 -4.78; Al 2.53 3.17 -2.98; O -0.95 1.09 4.82; Al -0.38 1.16 -4.92; Ni 3.86 3.19 -1.00; Si -2.38 3.83 2.50; Ni 1.04 -5.00 -0.84; Ni -1.81 -0.85 -4.81; O 0.40 -4.21 3.04; Ni -0.49 5.13 -0.78; Al 3.55 3.76 1.23; Ni -1.73 -4.95 -0.92; Al -3.32 3.19 -2.98; Al -0.36 -2.86 -4.71; Ni 3.99 -2.88 -2.68; Al 2.54 1.15 -4.90; Al -0.34 -4.91 -2.77; Al 2.32 5.24 -0.61; O -1.16 4.92 2.77; Si 3.93 -2.42 3.74; O 2.51 5.22 1.36; O -3.48 4.60 1.57; Ni 1.09 3.16 -4.97; Ni 1.06 5.20 -2.81; Al -3.10 5.12 -0.50; Al -3.27 1.16 -4.92; O -3.13 3.39 3.87; Al 2.48 -2.88 -4.70; O -0.27 3.66 4.89; Al 2.47 -4.91 -2.74; Ni -1.84 3.20 -4.95; O 2.66 -5.19 2.16; Ni -1.86 5.18 -2.89; O 3.68 -1.29 4.88; Si -0.68 -2.47 5.71; Ni 3.94 -0.89 -4.79; Si -0.65 2.36 5.79; O 3.92 1.32 4.74; Ni 3.91 -4.89 -0.89; Si -0.70 -4.95 3.94; Al -3.20 -2.89 -4.73; Si 4.00 2.80 4.20; O -1.99 -5.33 3.05; O -1.12 -3.87 5.06; Al -3.21 -4.92 -2.75; Si -0.25 5.07 4.14; Al -0.88 6.52 1.15; O 1.25 5.48 3.70; Si 3.75 0.06 5.74; Ni 1.06 -4.89 -4.75; Al -0.38 -0.85 -6.90; Al -0.33 -6.94 -0.72; O 2.38 0.19 6.58; Si 1.88 6.30 2.42; O -2.01 -1.94 6.44; Ni -1.77 -4.92 -4.72; Ni 3.90 5.23 -2.72; O 0.64 2.14 6.73; Ni 1.05 1.15 -6.95; Al -0.37 5.21 -4.86; Ni 3.90 3.20 -5.05; O 4.21 -3.83 4.52; O 3.32 3.88 5.18; O 0.52 -2.67 6.76; Ni -1.79 1.17 -6.98; O 0.71 7.08 1.67; Al 2.48 -0.85 -6.84; Ni 1.02 -2.86 -6.73; Ni 0.97 7.29 -0.78; Al 3.13 -6.58 1.26; O -2.01 2.62 6.64; Ni 2.51 -6.97 -0.89; Ni -1.86 7.22 -0.94; Al 2.47 5.21 -4.83; Ni -1.75 -2.89 -6.73; Ni 1.03 -6.93 -2.81; O -3.53 0.13 6.68; Al -3.20 -0.86 -6.87; Al -3.27 -6.93 -0.53; Al -0.37 3.18 -6.99; Si -2.58 -6.78 2.60; Al -0.37 7.18 -2.78; Ni -1.80 -6.95 -2.79; O -3.64 -6.66 1.35; O -0.12 -6.28 4.65; Al -3.27 5.22 -4.86; Ni 3.93 -4.89 -4.72; Si 1.73 1.30 7.58; O -1.94 7.37 2.23; Si -2.57 -0.87 7.50; O -0.94 6.21 5.03; Al 2.45 3.17 -7.03; Al 2.47 7.22 -2.70; Ni 3.93 1.15 -6.99; O -1.41 -7.76 2.22; O 2.54 -4.35 6.55; Ni 3.96 -2.89 -6.71; Ni 4.02 7.22 -0.88; O -1.30 -0.18 8.21; Al -3.23 3.17 -7.00; Si 3.73 -4.93 5.61; Al -0.34 -4.91 -6.78; Al -3.26 7.22 -2.84; Ni 3.97 -6.92 -2.82; Al -0.37 -6.95 -4.81; O 2.98 7.34 2.98; Si 1.64 -3.47 7.57; O 3.13 -6.29 4.90; Al 2.47 -4.90 -6.72; Ni 1.05 5.20 -6.87; Ni 1.07 7.23 -4.76; Al 2.49 -6.92 -4.78; Si 3.89 5.22 5.92; Ni -1.81 5.20 -6.88; Ni -1.80 7.26 -4.80; Si -2.54 3.79 7.65; O 2.81 -8.00 2.75; Al -3.19 -4.91 -6.74; O 2.98 2.15 8.14; O 1.01 0.71 8.88; O 2.55 -2.32 8.29; Al -3.21 -6.94 -4.79; O -3.42 -7.42 3.82; O -4.20 6.34 4.87; O -3.42 4.85 6.82; Al -0.35 1.16 -8.97; Ni 0.99 -9.01 -0.80; Ni 1.02 -0.87 -9.02; Ni -1.74 -8.91 -0.98; O -3.58 -5.34 6.49; O 0.67 -9.02 1.35; O 2.65 5.79 6.75; Al -0.44 9.25 -0.87; Ni -1.71 -0.87 -9.12; Al -0.36 -2.89 -8.88; Al -1.14 -9.21 1.34; Al 2.51 1.13 -8.98; Si -0.35 -7.43 5.76; O -1.20 4.46 8.21; Al -0.32 -8.98 -2.83; Al 2.47 -2.89 -8.63; O -3.48 -1.51 8.64; Ni 3.87 5.21 -6.87; Si 3.64 -7.66 4.21; Ni 3.86 7.23 -4.76; Si -0.36 0.10 9.50; Si -2.40 8.83 2.58; Al 2.58 9.23 -0.34; Si -0.74 7.47 6.02; Al -3.24 1.14 -9.01; Al 2.47 -8.92 -2.72; Si 3.91 7.74 4.23; Al -3.14 -2.92 -8.70; Ni 1.14 9.25 -2.67; Ni 3.94 -0.90 -8.85; Ni 0.96 3.21 -9.18; O 0.92 -4.39 8.69; O -1.59 -5.00 8.25; Ni -1.75 3.19 -9.11; Ni 1.03 -6.96 -6.84; Ni 3.96 -8.95 -0.92; Ni -1.87 9.24 -2.80; Al -3.16 9.31 -0.45; O -1.65 -7.11 6.65; Si 1.94 -9.42 2.23; Ni -1.80 -6.95 -6.86; Al -3.25 -8.97 -2.80; Al -0.37 7.24 -6.83; Si -2.55 -6.06 7.50; O 0.34 7.08 7.13; O -3.45 3.30 8.88; O 0.98 -7.53 6.68; O -3.49 8.74 3.77; O -0.18 8.73 5.18; Ni -1.69 -4.89 -8.75; Ni 1.08 -8.95 -4.81; Ni 1.07 -4.94 -8.89; Si 1.63 6.41 7.82; Si 3.90 -2.40 9.17; O -2.78 9.79 1.32; O -0.56 -8.89 5.09; Al 2.46 7.24 -6.85; O 2.83 9.82 1.36; Al -0.41 5.26 -8.88; O -1.11 9.84 3.01; O 1.18 5.25 8.84; Ni -1.79 -9.00 -4.79; Ni 3.92 3.17 -9.04; Ni 3.91 9.27 -2.64; Al -0.34 9.25 -4.76; Al -3.27 7.23 -6.80; Ni 3.98 -6.92 -6.78; O 0.15 -1.11 10.44; Si 3.87 2.49 9.46; O -2.16 7.85 6.68; Si -0.49 -4.75 9.44; Al 2.45 5.22 -8.90; O -1.18 1.09 10.50; O 3.15 8.62 5.37; Si -0.26 4.83 9.47; Ni 3.87 -4.88 -8.63; Al 2.48 9.27 -4.73; O 1.39 -10.01 3.65; Al -3.28 5.21 -8.82; O -4.21 -3.92 9.19; Ni 3.90 -8.94 -4.76; Al -3.28 9.26 -4.77; O 3.58 -8.95 5.17; Ni 1.16 1.17 -10.86; O -0.99 -3.54 10.41; Ni -1.79 1.03 -10.86; Si -0.09 -10.20 4.28; O 0.00 3.57 10.49; Ni 1.32 -3.00 -10.61; O -4.07 1.32 10.40; Al -0.40 -6.95 -8.86; Al -0.37 -8.97 -6.84; Al 2.57 -1.00 -10.95; Al 2.55 -6.90 -8.68; Ni -2.03 -3.01 -10.80; O 2.91 3.23 10.56; O 3.64 -1.79 10.69; Al -0.33 -1.16 -11.38; Al -3.31 -0.92 -10.95; Al 2.50 -8.96 -6.80; Ni 3.94 -2.98 -10.41; O -3.36 -6.91 8.61; Ni 1.08 9.26 -6.83; Ni 1.01 7.30 -8.93; Ni -1.84 7.25 -8.87; Ni -1.82 9.25 -6.77; Al -3.21 -6.87 -8.89; Si 1.54 -8.61 7.74; Al -3.24 -8.96 -6.78; Ni 3.87 1.27 -10.97; O 2.36 7.61 8.61; Al 2.46 3.30 -11.07; Al -0.40 3.43 -11.33; O -0.93 6.06 10.24; Al -3.20 3.20 -11.05; O -0.32 -6.07 10.35; O 2.83 -8.04 8.49; Al -0.43 -5.05 -10.92; Ni 3.90 7.20 -8.88; Ni 3.86 9.26 -6.76; Si -2.81 8.82 7.80; Ni -3.24 -5.06 -10.51; Ni 1.00 5.47 -10.76; Ni -2.00 5.31 -10.71; Al -4.05 -4.87 10.59; O 2.06 -9.96 7.00; Al 2.72 -5.02 -11.00; Si 3.42 -10.24 6.15; O 3.35 -6.22 10.26; O -3.64 7.97 8.88; O 0.33 -8.95 8.75; Ni 3.95 5.28 -10.75; Ni 1.15 -8.95 -8.88; Si 3.99 -7.50 9.46; Ni 1.26 -6.97 -10.56; Ni -1.91 -8.93 -8.88; Al -0.41 9.31 -8.74; O -1.56 9.53 8.56; Si 3.53 7.88 9.66; Ni 3.95 -8.90 -8.76; O 3.60 6.62 10.72; Al -3.29 9.24 -8.69; Al 2.54 9.30 -8.91; O -3.83 -10.38 7.08; Al -0.56 7.42 -11.03; Ni 3.75 -7.20 -10.64; Al 2.50 7.37 -10.93; Al -3.37 7.44 -10.97; Si -0.58 -9.97 9.59; Al -0.34 -8.87 -10.76; Ni 0.90 9.25 -10.66; O -4.08 -8.60 10.51; O 0.46 9.50 10.62; Ni -1.90 9.42 -10.57; O -1.52 -9.31 10.77; O 3.19 9.23 10.47; Al -2.92 -8.48 -11.35; Al 2.29 -9.04 -11.40; Ni 4.31 9.91 -10.68"}, "notes_on_the_results": {"doubts": ["In RPBE, at the interface, there's no value. Another form or spin state lies over 0.05 eV below r²SCAN's lowest there, in that method."]}, "run_times": ["relaxations with the learned potential PET-MAD, which propose the guest's sites, 4 runs (128 to 320 atoms): 160 to 2,701 s each on 16 vCPUs (AMD EPYC, Intel Xeon).", "r²SCAN relaxation, 2 runs (128 to 129 atoms): 140 to 169 s each on 8 vCPUs (AMD EPYC).", "r²SCAN single point, with a search for lower electronic states, in the DFT code, 2 runs (128 to 321 atoms): 41 to 519 s each on one H100.", "r²SCAN single point, with a search for lower electronic states, in the DFT code, 10 runs (129 to 321 atoms): 32 to 514 s each on one H200.", "PBEsol stresses of the perfect crystal, for its lattice, in the DFT code (2 atoms): 5 s on 16 vCPUs (AMD EPYC).", "PBEsol single point, with a search for lower electronic states, in the DFT code, 6 runs (128 to 321 atoms): 19 to 141 s each on one H200.", "RPBE stresses of the perfect crystal, for its lattice, in the DFT code (2 atoms): 7 s on 16 vCPUs (AMD EPYC).", "RPBE single point, with a search for lower electronic states, in the DFT code, 5 runs (129 to 321 atoms): 20 to 157 s each on one H200.", "RPBE single point, with a search for lower electronic states, in the DFT code (128 atoms): 23 s on one H100.", "r²SCAN relaxation, 14 runs (320 to 321 atoms): 14 to 77 s each on one H200.", "r²SCAN relaxation, 4 runs (320 to 321 atoms): 69 to 90 s each on one H100.", "r²SCAN relaxation (320 atoms): 2,179 s on 32 vCPUs (Intel Xeon)."]}